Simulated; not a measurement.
{"formula": "LaRh2Si2", "space_group": "I4/mmm", "property": "relaxed structure and formation energy", "method": {"name": "r²SCAN", "program": "dft", "known_error": "On alloys and other crystals with few anions or none in our tests, it missed measured formation enthalpies by 0.05 eV per atom and volumes by 1.5% on average."}, "notes": ["A learned potential took the relaxation's first steps, and DFT finished it. No distortion of lower symmetry was looked for, except any that an order of spins or orbitals brings, so the crystal may be unstable against one.", "The hull is built from a list of measured and predicted phases of these elements, in the same method. Most of those were relaxed by a learned potential and then loosely by DFT, which in a few left the potential's cell as it was.", "In our tests the cohesive energies of 22 transition metals missed by 0.4 eV per atom on average, and a compound carries its elements' errors in proportion.", "The states at the Fermi level are averaged over about 0.1 eV.", "The formation energy is relative to double hcp La, fcc Rh and diamond Si.", "Our list of phases has no other structure of this formula, so none was compared."], "structure": {"cell": {"a": 4.12, "c": 10.384}, "sites": [["La", "2a", 0, 0, 0], ["Rh", "4d", 0, 0.5, 0.25], ["Si", "4e", 0, 0, 0.3695]], "relaxed_in": "r²SCAN", "before_relaxation": {"source": "a calculated one from the Materials Project", "space_group": "I4/mmm", "cell": {"a": 4.124, "c": 10.346}, "sites": [["La", "2a", 0, 0, 0], ["Rh", "4d", 0, 0.5, 0.25], ["Si", "4e", 0, 0, 0.3703]]}}, "values": {"formation_energy_eV_per_atom": -1.129, "energy_above_hull_meV_per_atom": 0, "cohesive_energy_eV_per_atom": 5.96, "band_gap_eV": 0.0, "states_at_fermi_level_per_eV_per_atom": 0.5, "unenhanced_sommerfeld_coefficient_mJ_per_K2_per_mol_of_atoms": 1.17, "density_g_per_cm3": 7.55, "volume_Å3_per_atom": 17.62, "magnetic_order": "none", "dimensions_of_bonding": 3, "is_polar": false, "nearest_neighbours_Å": {"Rh–Si": 2.4, "La–Si": 3.21}, "neighbours": {"La": "8 Si at 3.21 Å and 8 Rh at 3.31 Å [2 more Si at 3.84 Å]", "Rh": "4 Si at 2.40 Å, 4 Rh at 2.91 Å and 4 La at 3.31 Å", "Si": "4 Rh at 2.40 Å, 1 Si at 2.71 Å and 4 La at 3.21 Å [1 more La at 3.84 Å]"}, "lowest_mixture_of_other_formulas": [{"formula": "LaRh3Si2", "space_group": "Imma", "share_of_atoms": 0.6, "formation_energy_eV_per_atom": -1.118, "structure_is_from": "the Materials Project"}, {"formula": "La2Rh3Si5", "space_group": "Ibam", "share_of_atoms": 0.25, "formation_energy_eV_per_atom": -0.997, "structure_is_from": "the Materials Project"}, {"formula": "La2RhSi3", "space_group": "P6/mmm", "share_of_atoms": 0.15, "formation_energy_eV_per_atom": -0.989, "structure_is_from": "the Materials Project"}], "energy_above_that_mixture_meV_per_atom": -61}, "notes_on_the_results": {"notes": ["The relaxed crystal is itself among the listed phases, one from the Materials Project, and the Materials Project or the COD lists a sample in its space group.", "No lower state came from starting with parallel or opposed spins."]}, "run_times": {"relaxation_and_ground_state": ["r²SCAN single point, 10 runs: from 3 s (5 atoms, 400 k-points, light settings) to 24 s (10 atoms, 200 k-points, spin-polarised, light settings) on 4 vCPUs (AMD EPYC), summing to 94 s.", "r²SCAN single point (10 atoms, 288 k-points, spin-polarised, light settings): 34 s on 16 vCPUs (AMD EPYC).", "r²SCAN relaxation (5 atoms, 512 k-points, 5 steps): 15 s on 4 vCPUs (AMD EPYC).", "r²SCAN single point with band energies (5 atoms, 512 k-points, bands at 210 k-points): 9 s on 4 vCPUs (AMD EPYC).", "Together these used 17 vCPU-minutes."]}}